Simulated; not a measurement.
{"formula": "Ba2Cu2ZrSe5", "space_group": "C2/m", "property": "spin–orbit splittings at the band edges", "method": {"name": "r²SCAN with spin–orbit coupling", "program": "dft", "known_error": "In our tests on 11 semiconductors with no atom heavier than tellurium, r²SCAN's split-off energies were typically 5% under the measured ones (in Carrier and Wei, arXiv:cond-mat/0403409), while its gaps are usually too narrow, and its spin splittings have had only one test against measurement (Sakano et al., arXiv:1205.3005)."}, "notes": ["The bands, and so the gap, were made self-consistent with spin–orbit coupling, with no atom moved.", "The crystal has an inversion, which with time reversal keeps every level twofold, so no band's spins are split.", "Coordinates of k are in the reciprocal axes of the conventional cell.", "The remaining notes are on the crystal's structure and ground state.", "r²SCAN+rVV10 puts Cu's and Ag's filled d levels too high, so such a compound's gap is typically 0.6 to 1.1 eV too narrow, and can close."], "caution": "Some of these results are doubtful; see the notes after them.", "structure": {"cell": {"a": 14.056, "b": 4.104, "c": 9.487, "beta": 115.69}, "sites": [["Ba", "4i", 0.1762, 0, 0.7016], ["Cu", "4i", 0.4505, 0, 0.7167], ["Zr", "2a", 0, 0, 0], ["Se", "2d", 0, 0.5, 0.5], ["Se", "4i", 0.1459, 0, 0.3031], ["Se", "4i", 0.3852, 0, 0.0521]], "relaxed_in": "r²SCAN+rVV10", "starting_structure": "a calculated one, made by putting other elements into a structure from the Materials Project or the Crystallography Open Database and relaxing it with the learned potential PET-OMat"}, "values": {"r²SCAN_gap_without_the_coupling_eV": 0.14, "r²SCAN_gap_with_the_coupling_eV": 0.1, "valence_top_at": "Γ", "conduction_bottom_at": "zone-boundary point k = (1, 0, 0)", "valence_spin_splitting_meV": 0, "valence_spin_splitting_coefficient_α_eV_Å": 0, "conduction_spin_splitting_meV": 0, "conduction_spin_splitting_coefficient_α_eV_Å": 0}, "ground_state": {"method": "r²SCAN+rVV10", "program": "dft", "energy_above_hull_meV_per_atom": 0, "magnetic_order": "none"}, "notes_on_the_results": {"notes": ["Without the coupling, the valence edge at Γ has three levels within 312 meV. With it, the second pair of levels there lies 117 meV lower than the first, and the third 394 meV lower. The closest fit to one threefold level has a split-off energy of 211 meV. That doesn't count as a value, since levels so far apart may be unrelated, and fit by chance.", "Without the coupling, the conduction edge isn't a threefold level that lies clear of the other bands, so it gets no split-off energy."]}, "run_times": {"this_property": ["r²SCAN single point, 2 runs (10 atoms): 8 s (48 k-points) and 23 s (189 k-points) on 4 vCPUs (AMD EPYC).", "r²SCAN single point with band energies (10 atoms, 108 k-points, bands at 141 k-points): 10 s on 16 vCPUs (AMD EPYC).", "r²SCAN single point with band energies (10 atoms, 108 k-points, bands at 10 k-points): 16 s on 4 vCPUs (AMD EPYC).", "r²SCAN+SOC single point with band energies (10 atoms, 81 k-points, with a search for the band edges over many further k-points): 23 s on 16 vCPUs (AMD EPYC).", "Together these used 12 vCPU-minutes."]}}